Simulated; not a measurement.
{"formula": "BaTiO3", "space_group": "Pm-3m", "property": "effective masses", "method": {"name": "r²SCAN without spin–orbit coupling or phonons, as the bare bands' conductivity masses, averaged over each edge's carriers at 300 K", "program": "The DFT code and BoltzTraP2 26.3.1", "known_error": "In our tests against HSE06 with spin–orbit coupling, r²SCAN's mean masses were 8% off for the electrons of 12 semiconductors and 13% off for the holes of nine, which were mostly too light."}, "notes": ["The distance to the next band is the least at one k-point, among the states within 0.1 eV of the edge.", "The remaining notes are on the crystal's structure and ground state.", "A measured crystal that otherwise matches it is reported with a distortion to a lower symmetry, which the calculated one lacks.", "The crystal lies 9 meV per atom above another structure of this formula, a measured one (COD 9016624) in space group R3m.", "A real form can lie above another if it is made at high pressure or temperature. DFT can also misrank two forms, as r²SCAN puts rutile above anatase, and hcp Co above bcc.", "The gap in r²SCAN is typically 20 to 30% too narrow, by our tests."], "structure": {"cell": {"a": 3.994}, "sites": [["Ba", "1a", 0, 0, 0], ["Ti", "1b", 0.5, 0.5, 0.5], ["O", "3c", 0, 0.5, 0.5]], "relaxed_in": "r²SCAN", "starting_structure": "a guess, made by putting other elements into a known structure and scaling its cell"}, "values": {"electron_mass_mₑ": 0.73, "electron_density_of_states_mass_mₑ": 2.6, "effective_density_of_conduction_states_at_300_K_per_cm3": 1.1e+20, "conduction_bottom_at": "Γ", "distance_to_the_next_conduction_band_eV": 0.0, "hole_mass_mₑ": 2.0, "hole_density_of_states_mass_mₑ": 6.7, "effective_density_of_valence_states_at_300_K_per_cm3": 4.3e+20, "valence_top_at": "R", "distance_to_the_next_valence_band_eV": 0.0}, "measured": ["Measured on BaTiO3 (P4mm): electron mass 6.5 m_e.", "Measured on BaTiO3 (phase not stated): electron mass 10 m_e (smallest effective mass, slightly oxygen-deficient)."], "ground_state": {"method": "r²SCAN", "program": "dft", "energy_above_hull_meV_per_atom": 9, "magnetic_order": "none"}, "notes_on_the_results": {"notes": ["Three bands meet at the conduction bottom, to within 5 meV.", "Three bands meet at the valence top, to within 5 meV.", "The remaining notes are on the crystal's structure and ground state.", "The crystal's relaxation began in space group Pnma with 20 atoms in the primitive cell, and ended within 0.03 Å of the higher symmetry of space group Pm-3m."]}, "run_times": {"this_property": ["r²SCAN single point with band energies, 6 runs (5 atoms, 128 k-points): from 6 s (bands at 44 k-points) to 12 s (bands at 320 k-points) on 4 vCPUs (AMD EPYC), summing to 48 s.", "BoltzTraP2, band interpolation and Boltzmann transport (5 atoms, 6 bands, 533 irreducible k-points): 29 s on 4 vCPUs (AMD EPYC).", "Together these used 5.1 vCPU-minutes."]}}